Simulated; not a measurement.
{"formula": "Eu3Sb4S9", "space_group": "Pnma", "property": "a calculation that gave no result", "of": "relaxed structure and ground state", "method": {"name": "PBE", "program": "VASP 6.6.1", "in_general": "The crystal is relaxed with density functional theory in VASP, a plane-wave PAW code, using PBE, a GGA functional, with spin. DFT starts from a learned potential's guess (PET-MAD or PET-OMat) where that lies near the starting structure, and from the starting structure too where the guess goes far. A few collinear magnetic orders are tried wherever a moment survives, and the relaxation keeps the starting symmetry unless such an order lowers it. All this is at 0 K, for perfectly ordered crystals, without zero-point energy, spin–orbit coupling, a Hubbard U or long-range dispersion forces. VASP gives the energies, forces and stresses, and our own optimiser moves the atoms and the cell, with the stress corrected for the finite cutoff."}, "notes": ["Its times may leave out other runs that it had begun."], "structure": {"relaxed_in": null, "starting_structure": "a measured one from the Crystallography Open Database", "before_relaxation": {"space_group": "Pnma", "cell": {"a": 16.495, "b": 4.031, "c": 23.843}, "sites": [["Eu", "4c", 0.057, 0.25, 0.2335], ["Eu", "4c", 0.1222, 0.25, 0.0543], ["Eu", "4c", 0.3259, 0.25, 0.1731], ["Sb", "4c", 0.0879, 0.25, 0.8936], ["Sb", "4c", 0.1681, 0.25, 0.5052], ["Sb", "4c", 0.2542, 0.25, 0.8208], ["Sb", "4c", 0.4714, 0.25, 0.894], ["S", "4c", 0.0394, 0.25, 0.6956], ["S", "4c", 0.1372, 0.25, 0.3486], ["S", "4c", 0.2498, 0.25, 0.59], ["S", "4c", 0.2533, 0.25, 0.9647], ["S", "4c", 0.2971, 0.25, 0.7237], ["S", "4c", 0.3653, 0.25, 0.3006], ["S", "4c", 0.4369, 0.25, 0.0672], ["S", "4c", 0.4384, 0.25, 0.4635], ["S", "4c", 0.4481, 0.25, 0.6381]]}}, "notes_on_the_results": {"notes": ["It was stopped before it finished."]}, "run_times": {"this_calculation": ["The learned potential PET-OMat, first guess at the structure, which DFT may not use (64 atoms): 12 s on 4 vCPUs (AMD EPYC).", "VASP, PBE single point, 2 runs (64 atoms, 6 k-points, spin-polarised, light settings): 1.9 to 2.4 h each on 32 vCPUs.", "The learned potential PET-OMat, finite-difference Hessian to precondition DFT's relaxation, 2 runs (64 atoms): 14 to 16 s each on 4 vCPUs (Intel Xeon).", "VASP, PBE relaxation, unfinished, 2 runs (64 atoms, spin-polarised): 5.0 h (12 k-points) and 10 h (8 k-points) on 32 vCPUs.", "Together these used 618 vCPU-hours."]}}